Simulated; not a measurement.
{"formula": "SrRhGe", "space_group": "P4/nmm", "property": "one free layer's structure and bands, and the energy to peel it off the crystal", "method": {"name": "r²SCAN+rVV10", "program": "dft", "known_error": "Layers with moments or a Hubbard U are all but untested against measurement, and in our tests of r²SCAN+rVV10 on others its exfoliation energies lay within the wide scatter of measurements for three crystals and 35% under the one measurement for a fourth, and of gapless layers only graphene has been compared, whose work function it put 0.3 eV too low."}, "notes": ["Those differ slightly, which adds to the error of any difference between the runs, and can by itself fail a check.", "The layer's values leave out spin–orbit coupling.", "r²SCAN can give a metal moments that the real one lacks, so the layer's may be false, and so may the bands that it has with them.", "The layer was relaxed with about 14 Å of vacuum between its images, keeping its symmetry, and wasn't tested for distortions or unstable vibrations. Its cell is converged to about 0.3% by its stress, with any steps made between relaxations in fixed cells.", "The space group and the ground state are the bulk crystal's, as are the sizes of the errors in the later notes, though their warnings about the method hold for the layer too."], "caution": "Some of these results are doubtful; see the notes after them.", "structure": {"free_layer": {"layer_group_in_its_standard_setting": "p4/nmm", "cell": {"a": 4.143, "b": 4.143, "gamma": 90.0}, "columns": ["element", "x", "y", "height_Å"], "atoms": [["Sr", 0.5, 0.5, -2.577], ["Sr", 0.0, 0.0, 2.577], ["Rh", 0.0, 0.5, 0.0], ["Rh", 0.5, 0.0, 0.0], ["Ge", 0.0, 0.0, -1.332], ["Ge", 0.5, 0.5, 1.332]], "relaxed_in": "r²SCAN+rVV10"}, "bulk_crystal": {"origin_choice": 2, "cell": {"a": 4.143, "c": 8.594}, "sites": [["Sr", "2c", 0.25, 0.25, 0.3074], ["Rh", "2a", 0.75, 0.25, 0], ["Ge", "2c", 0.25, 0.25, 0.8466]], "relaxed_in": "r²SCAN+rVV10", "starting_structure": "a calculated one from the Open Quantum Materials Database"}}, "values": {"exfoliation_energy_meV_per_Å2": 54.0, "exfoliation_energy_meV_per_atom": 155, "layer_band_gap_eV": 0.0, "layer_states_at_fermi_level_per_eV_per_atom": 0.84, "layer_work_function_eV": 2.71, "layer_magnetic_order": "ferromagnetic", "layer_net_moment_μB_per_formula_unit": 0.44, "layer_thickness_between_outermost_nuclei_Å": 5.15, "layer_strain_when_freed_percent": 0.0, "layer_spacing_in_the_crystal_Å": 8.59, "shortest_contact_between_layers_Å": 4.42}, "ground_state": {"method": "r²SCAN+rVV10", "program": "dft", "energy_above_hull_meV_per_atom": 0, "magnetic_order": "none"}, "notes_on_the_results": {"notes": ["Unlike the crystal, the free layer has moments, from a start with parallel spins, which alone was tried.", "The shortest contact between the crystal's layers is Sr–Sr, which may be partly a chemical bond, unlike those in the van der Waals crystals of our tests."]}, "run_times": {"this_property": ["r²SCAN+rVV10 single point, 2 runs (6 atoms, 1,568 k-points): 9 to 20 s each on 16 vCPUs (AMD EPYC).", "r²SCAN+rVV10 single point, 4 runs (6 atoms, 196 k-points, cell with vacuum): from 15 s to 88 s (spin-polarised) on 4 vCPUs (AMD EPYC), summing to 3.5 min.", "r²SCAN+rVV10 relaxation in a fixed cell, 2 runs (6 atoms, 196 k-points, spin-polarised, cell with vacuum): 70 s (3 steps) and 81 s (4 steps) on 16 vCPUs (AMD EPYC).", "r²SCAN+rVV10 single point with band energies (6 atoms, 196 k-points, bands at 96 k-points, spin-polarised, cell with vacuum): 37 s on 16 vCPUs (AMD EPYC).", "Together these used 72 vCPU-minutes."]}}